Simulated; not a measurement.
{"formula": "Tl2CeNp2S6", "space_group": "C2/m", "property": "effective masses", "method": {"name": "r²SCAN+rVV10 without spin–orbit coupling or phonons, as the bare bands' conductivity masses, averaged over each edge's carriers at 300 K", "program": "The DFT code and BoltzTraP2 26.3.1"}, "notes": ["A carrier's mass is the harmonic mean over directions.", "The distance to the next band is the least at one k-point, among the states within 0.1 eV of the edge.", "A density-of-states mass is that of one band with both spins which would hold as many carriers.", "The moments are held in their order, which a real crystal may have lost at 300 K. Another order, even of nearly the same energy, can halve or double a heavy mass.", "In reality an actinide's 5f bands are much changed by spin–orbit coupling and by correlation, which are left out, so the figures for any edge that is made of them are only a rough guide.", "Coordinates of k are in the reciprocal axes of the conventional cell.", "The remaining notes are on the crystal's structure and ground state.", "r²SCAN leaves the 4f electron of trivalent Ce at the Fermi level, which can make an insulator a metal. A partly filled 4f shell has several states in r²SCAN, and a calculation can end in one that is up to 0.1 eV per atom above the lowest.", "A partly filled 5f shell has several states in r²SCAN, and a calculation can end in one that is up to 0.1 eV per atom above the lowest, with another gap and another ranking of the magnetic orders.", "The ground state's moments on neptunium are the spins alone, without the orbital moments that spin–orbit coupling brings. The real moments on neptunium, and their order, may be quite different, or they may vanish.", "r²SCAN puts the filled 5f levels of neptunium too high and the empty ones too low, so the real gap may be much wider than r²SCAN's.", "With spin–orbit coupling a gap in r²SCAN+rVV10 is usually too narrow, so it needn't be nearer the real one than the gap without.", "r²SCAN+rVV10 can choose the wrong magnetic order, or give one to a crystal that really has none."], "caution": "Some of these results are doubtful; see the notes after them.", "structure": {"cell": {"a": 7.071, "b": 12.246, "c": 7.745, "beta": 107.69}, "sites": [["Tl", "4g", 0, 0.1676, 0], ["Ce", "2c", 0, 0, 0.5], ["Np", "4h", 0, 0.3342, 0.5], ["S", "4i", 0.265, 0, 0.3005], ["S", "8j", 0.2317, 0.168, 0.6982]], "relaxed_in": "r²SCAN+rVV10", "starting_structure": "a calculated one from the Alexandria database"}, "values": {"electron_mass_mₑ": 1.4, "electron_masses_by_direction_mₑ": {"along a": 0.85, "along b": 1.1, "normal to the ab plane": 31}, "electron_density_of_states_mass_mₑ": 1.5, "effective_density_of_conduction_states_at_300_K_per_cm3": 4.4e+19, "conduction_bottom_at": "zone-boundary point k = (0, 1, 0.5)", "distance_to_the_next_conduction_band_of_its_spin_eV": 0.1, "distance_to_the_conduction_bottom_of_the_other_spin_eV": 0.78, "hole_mass_mₑ": 5.2, "hole_masses_by_direction_mₑ": {"along a": 2.9, "along b": 6.4, "normal to the ab plane": 12}, "hole_density_of_states_mass_mₑ": 6.2, "effective_density_of_valence_states_at_300_K_per_cm3": 3.9e+20, "valence_top_at": "near k = (0.36, 0.31, −0.06)", "distance_to_the_next_valence_band_of_its_spin_eV": 0.0, "distance_to_the_valence_top_of_the_other_spin_eV": 1.05}, "ground_state": {"method": "r²SCAN+rVV10", "program": "dft", "energy_above_hull_meV_per_atom": 67, "magnetic_order": "ferromagnetic", "kind_of_order_is_decided_in_this_method": false}, "notes_on_the_results": {"notes": ["Spin–orbit coupling, which is left out, takes much of r²SCAN+rVV10's gap, so the real masses may be far from these, and even several times lighter.", "HSE06 leaves no gap, so the real crystal may be a semimetal without these band edges.", "The conduction band may be cerium's 4f, which r²SCAN misplaces.", "The remaining notes are on the crystal's structure and ground state.", "One compound that might be among its lowest competing phases, CeNpS₃ (from Alexandria, space group Pnma, with 20 atoms in its primitive cell), went uncalculated, so the energy above the hull may be too low.", "The magnetic order is undecided, since the lowest states are too close to rank with confidence."], "on_the_method": {"known_error": "We have no test on magnets or on bands as narrow as its holes', whose masses depend strongly on the functional, and whose real carriers often hop as small polarons."}}, "run_times": {"this_property": ["r²SCAN+rVV10 single point with band energies, 6 runs (11 atoms, 288 k-points, spin-polarised): from 3.0 min (bands at 55 k-points) to 7.7 min (bands at 320 k-points) on 16 vCPUs (Intel Xeon), summing to 24 min.", "BoltzTraP2, band interpolation and Boltzmann transport (11 atoms, 9 bands, 558 irreducible k-points): 6 s on 4 vCPUs (AMD EPYC).", "Together these used 6.4 vCPU-hours."]}}